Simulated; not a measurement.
{"formula": "CoPt5", "space_group": "Amm2", "property": "relaxed structure and formation energy", "method": {"name": "r²SCAN", "program": "our DFT code", "known_error": "On magnetic metals in our tests, it missed measured formation enthalpies by 0.08 eV per atom and volumes by 2% on average. Its competing phases and elements may have used any of our builds. Put on one zero, their energies agreed within 0.13 meV per atom in nine of ten, but about one magnetic run in fifty ended in another state."}, "notes": ["A learned potential took the relaxation's first steps, and DFT finished it. No distortion of lower symmetry was looked for, except any that an order of spins or orbitals brings, so the crystal may be unstable against one.", "The values with spin–orbit coupling rest on a further run, with no atom moved and the spins started along c. All the others leave it out. In our tests on six compounds, our DFT code and VASP differed by 0.01 eV per atom on average in the coupling's effect on the formation energy.", "The hull is built from a list of measured and predicted phases of these elements, in the same method. Most of those were relaxed by a learned potential and then loosely by DFT, which in a few left the potential's cell as it was.", "In our tests the cohesive energies of 22 transition metals missed by 0.4 eV per atom on average, and a compound carries its elements' errors in proportion.", "The states at the Fermi level are averaged over about 0.1 eV.", "A label such as Pt1 counts that element's sites, in the structure's order.", "The formation energy is relative to ferromagnetic fcc Co (lower in r²SCAN than its usual form) and fcc Pt.", "r²SCAN puts the magnetic metals Cr, Fe and Co too low in energy beside many of their compounds, so one that has been made can seem unstable, most of all where that element is among its competing phases. In our tests, the formation energies of CoSb, Co₂P, Zr₂Co, HfCo₂, FeGe, FeSi and Cr₃Si lay about 0.1 to 0.2 eV per atom above measured ones, but those of Pt's alloys with Cr or Fe (CrPt₃, FePt, FePt₃ and Fe₃Pt) lay about as far below.", "r²SCAN can give a metal moments that are too large, or that the real one lacks, and can choose the wrong order."], "values": {"formation_energy_eV_per_atom": -0.026, "energy_above_hull_meV_per_atom": 74, "cohesive_energy_eV_per_atom": 5.55, "band_gap_eV": 0.0, "states_at_fermi_level_per_eV_per_atom": 0.84, "unenhanced_sommerfeld_coefficient_mJ_per_K2_per_mol_of_atoms": 1.99, "density_g_per_cm3": 19.14, "volume_Å3_per_atom": 14.95, "magnetic_order": "antiferromagnetic", "kind_of_order_is_decided_in_this_method": true, "net_moment_μB_per_formula_unit": 0.0, "formation_energy_with_spin_orbit_eV_per_atom": -0.011, "band_gap_with_spin_orbit_eV": 0.0, "states_at_fermi_level_with_spin_orbit_per_eV_per_atom": 0.88, "dimensions_of_bonding": 3, "is_polar": true, "nearest_neighbours_Å": {"Co–Pt": 2.61, "Pt–Pt": 2.71}, "neighbours": {"Co": "10 Pt at 2.61 to 2.97 Å and 2 Co at 2.73 Å [anticuboctahedron]", "Pt1": "2 Co at 2.66 Å and 10 Pt at 2.73 to 2.93 Å [anticuboctahedron]", "Pt2": "2 Co at 2.61 Å and 10 Pt at 2.72 to 3.08 Å [anticuboctahedron]", "Pt3": "10 Pt (4 at 2.72, 4 at 2.73 and 2 at 2.75 Å) and 2 Co at 2.97 Å [anticuboctahedron]", "Pt4": "8 Pt (2 at 2.71, 4 at 2.73 and 2 at 2.93 Å) and 4 Co at 2.74 Å [anticuboctahedron]", "Pt5": "12 Pt at 2.71 to 3.08 Å [anticuboctahedron]"}, "lowest_mixture_of_other_formulas": [{"formula": "Co2Pt7", "space_group": "Fmmm", "share_of_atoms": 0.5, "formation_energy_eV_per_atom": -0.123, "structure_is_by_analogy": true}, {"formula": "CoPt8", "space_group": "I4/mmm", "share_of_atoms": 0.5, "formation_energy_eV_per_atom": -0.078, "structure_is_from": "OQMD"}], "energy_above_that_mixture_meV_per_atom": 74}, "structure": {"cell": {"a": 4.639, "b": 2.727, "c": 14.183}, "sites": [["Co", "2a", 0, 0, 0], ["Pt", "2a", 0, 0, 0.3386], ["Pt", "2a", 0, 0, 0.6567], ["Pt", "2b", 0.5, 0, 0.1311], ["Pt", "2b", 0.5, 0, 0.4642], ["Pt", "2b", 0.5, 0, 0.7994]], "relaxed_in": "r²SCAN", "before_relaxation": {"source": "a calculated one from the Alexandria database", "space_group": "Amm2", "cell": {"a": 4.604, "b": 2.752, "c": 14.349}, "sites": [["Co", "2a", 0, 0, 0], ["Pt", "2a", 0, 0, 0.3401], ["Pt", "2a", 0, 0, 0.6598], ["Pt", "2b", 0.5, 0, 0.1083], ["Pt", "2b", 0.5, 0, 0.4454], ["Pt", "2b", 0.5, 0, 0.7761]]}}, "notes_on_the_results": {"notes": ["Another structure of this formula, one from Alexandria in space group P4/mmm, lies 41 meV per atom below the crystal. That structure has a formation energy of −0.068 eV per atom and 14.7 Å³ per atom, and is listed with 6 atoms in its primitive cell. On its own mesh of k-points, that structure's gap is zero in r²SCAN."]}, "run_times": {"relaxation_and_ground_state": ["The learned potential PET-OMat, first guess at the structure, which DFT may not use (6 atoms): 12 s on 4 vCPUs (AMD EPYC).", "Our DFT code, r²SCAN single point, 7 runs (6 atoms): from 22 s (135 k-points, spin-polarised) to 1.7 min (972 k-points, spin-polarised) on 4 vCPUs (Intel Xeon), summing to 6.1 min.", "Our DFT code, r²SCAN single point, 8 runs (spin-polarised): from 14 s (12 atoms, 240 k-points, light settings) to 85 s (24 atoms, 180 k-points, light settings) on 16 vCPUs, summing to 5.4 min.", "Our DFT code, r²SCAN relaxation, 4 runs (spin-polarised): from 21 s (6 atoms, 450 k-points, 7 steps) to 42 s (12 atoms, 486 k-points, 4 steps) on 16 vCPUs (AMD EPYC), summing to 1.8 min.", "Our DFT code, r²SCAN single point with band energies (12 atoms, 486 k-points, bands at 219 k-points, spin-polarised): 49 s on 16 vCPUs (AMD EPYC).", "Our DFT code, r²SCAN single point with density of states (12 atoms, 120 k-points, 960-point k-mesh for the density of states, spin-polarised): 34 s on 16 vCPUs (AMD EPYC).", "Our DFT code, r²SCAN+SOC single point with density of states (12 atoms, 120 k-points, 960-point k-mesh for the density of states): 92 s on 16 vCPUs (AMD EPYC).", "Together these used 3.1 vCPU-hours."]}}